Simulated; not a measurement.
{"formula": "C24H34N4NiS4", "space_group": "P-1", "property": "relaxed structure and formation energy", "method": {"name": "r²SCAN+rVV10", "program": "dft", "known_error": "On molecular and organic crystals with hydrogen in our tests, none with a Hubbard U, it put 14 formation energies 0.1 eV per atom below their measured enthalpies, and made volumes 5% too small, on average. Its competing phases and elements may have used any of our builds. Put on one zero, their energies agreed within 0.13 meV per atom in nine of ten, but about one magnetic run in fifty ended in another state."}, "notes": ["The hull is built from a list of measured and predicted phases of these elements, in the same method. Most of those were relaxed by a learned potential and then loosely by DFT, which in a few left the potential's cell as it was.", "In our tests the cohesive energies of 22 transition metals missed by 0.4 eV per atom on average, and a compound carries its elements' errors in proportion.", "The formation energy leaves out zero-point energy, which matters with so much hydrogen.", "The cohesive energy is relative to free atoms, and not to free molecules.", "An organic compound can lie far above the hull and still keep, since its bonds change only over high barriers.", "The groups are judged by their atoms' distances, and leave out bonds to metals.", "A label such as N1 counts that element's sites, in the structure's order.", "Our list of phases has no other structure of this formula, so none was compared."], "caution": "Some of these results are doubtful; see the notes after them.", "values": {"formation_energy_eV_per_atom": -0.07, "energy_above_hull_meV_per_atom": 161, "cohesive_energy_eV_per_atom": 4.56, "band_gap_eV": 1.84, "gap_is_direct": false, "least_direct_gap_eV": 1.86, "density_g_per_cm3": 1.45, "volume_Å3_per_atom": 9.65, "magnetic_order": "none", "covalent_groups_of_non_metals_per_formula_unit": {"C12H17N2S2": 2}, "dimensions_of_bonding": 0, "is_polar": false, "nearest_neighbours_Å": {"H–C": 1.08, "N–C": 1.32, "C–C": 1.39, "C–S": 1.71, "Ni–S": 2.19}, "neighbours": {"N1": "3 C (1 at 1.32, 1 at 1.46 and 1 at 1.47 Å)", "N2": "3 C (1 at 1.45 and 2 at 1.46 Å)", "H1, H2, H3, H4, H5, H6, H7, H8, H9, H10, H11, H12, H13, H14, H15, H16 and H17": "1 C at 1.08 to 1.10 Å", "Ni": "4 S (2 at 2.19 and 2 at 2.20 Å) [NiS₄ square, angles 79 to 101°]", "C1, C2, C5, C9 and C11": "1 H at 1.08 to 1.09 Å and 2 C at 1.39 to 1.40 Å (C–C–C 120°)", "C3": "1 N at 1.32 Å and 2 S at 1.71 and 1.72 Å", "C4 and C7": "3 H at 1.09 to 1.10 Å and 1 N at 1.46 Å", "C6, C10 and C12": "2 H at 1.09 to 1.10 Å (107 to 109° apart), 1 N at 1.45 to 1.47 Å and 1 C at 1.51 to 1.53 Å (N–C–C 109 to 115°)", "C8": "3 C (1 at 1.39, 1 at 1.40 and 1 at 1.51 Å)", "S1 and S2": "1 C at 1.71 to 1.72 Å and 1 Ni at 2.19 to 2.20 Å (C–S–Ni 85 to 86°)"}, "lowest_mixture_of_other_formulas": [{"formula": "CH4", "space_group": "I-43m", "share_of_atoms": 0.336, "formation_energy_eV_per_atom": -0.258, "structure_is_from": "the Materials Project"}, {"formula": "(NH4)2S", "space_group": "Fm-3m", "share_of_atoms": 0.328, "formation_energy_eV_per_atom": -0.377, "structure_is_from": "OQMD"}, {"formula": "C", "share_of_atoms": 0.291}, {"formula": "NiS2", "space_group": "Pa-3", "share_of_atoms": 0.045, "formation_energy_eV_per_atom": -0.46, "structure_is_from": "the Materials Project"}], "energy_above_that_mixture_meV_per_atom": 161}, "structure": {"cell": {"a": 6.554, "b": 10.244, "c": 10.429, "alpha": 77.07, "beta": 73.59, "gamma": 78.03}, "sites": [["N", "2i", 0.3394, 0.0861, 0.2259], ["N", "2i", 0.4619, 0.7855, 0.489], ["H", "2i", -0.0138, 0.5572, 0.2385], ["H", "2i", 0.092, 0.3127, 0.2292], ["H", "2i", 0.1236, 0.8175, 0.5601], ["H", "2i", 0.1617, -0.0034, 0.4118], ["H", "2i", 0.2081, 0.2921, 0.5554], ["H", "2i", 0.2257, 0.6838, 0.4643], ["H", "2i", 0.2653, 0.7033, 0.1905], ["H", "2i", 0.2577, 0.6624, 0.6319], ["H", "2i", 0.2432, 0.6407, 0.8783], ["H", "2i", 0.3736, 0.3982, 0.4286], ["H", "2i", 0.369, 0.3853, 0.6023], ["H", "2i", 0.3573, 0.1052, 0.6814], ["H", "2i", 0.3631, 0.8683, 0.7845], ["H", "2i", 0.378, 0.0727, 0.4196], ["H", "2i", 0.3482, 0.3961, 0.8688], ["H", "2i", 0.4427, 0.8254, 0.284], ["H", "2i", 0.4303, 0.8375, 0.9412], ["Ni", "1a", 0, 0, 0], ["C", "2i", 0.1553, 0.5139, 0.2141], ["C", "2i", 0.2146, 0.3762, 0.2089], ["C", "2i", 0.2185, 0.064, 0.153], ["C", "2i", 0.2563, 0.735, 0.5381], ["C", "2i", 0.3121, 0.5959, 0.1874], ["C", "2i", 0.3285, 0.0108, 0.3642], ["C", "2i", 0.363, 0.3287, 0.5252], ["C", "2i", 0.4308, 0.3198, 0.1773], ["C", "2i", 0.4122, 0.5973, 0.8503], ["C", "2i", 0.4769, 0.8747, 0.358], ["C", "2i", 0.4711, 0.4602, 0.8451], ["C", "2i", 0.4947, 0.8273, 0.8342], ["S", "2i", 0.0313, 0.9555, 0.2102], ["S", "2i", 0.227, 0.1352, 0.9868]], "relaxed_in": "r²SCAN+rVV10", "before_relaxation": {"source": "a measured one from the Crystallography Open Database", "space_group": "P-1", "cell": {"a": 6.545, "b": 10.393, "c": 11.114, "alpha": 75.24, "beta": 74.79, "gamma": 78.01}, "sites": [["N", "2i", 0.343, 0.0879, 0.2059], ["N", "2i", 0.4728, 0.8055, 0.4767], ["H", "2i", 0.0006, 0.5311, 0.2362], ["H", "2i", 0.1107, 0.3126, 0.2118], ["H", "2i", 0.1555, 0.8235, 0.5445], ["H", "2i", 0.1896, 0.0029, 0.381], ["H", "2i", 0.2173, 0.2747, 0.5577], ["H", "2i", 0.246, 0.7047, 0.4729], ["H", "2i", 0.2529, 0.6709, 0.2053], ["H", "2i", 0.2793, 0.6896, 0.6107], ["H", "2i", 0.2817, 0.6255, 0.8758], ["H", "2i", 0.358, 0.363, 0.4429], ["H", "2i", 0.3656, 0.3608, 0.5832], ["H", "2i", 0.3703, 0.1064, 0.6923], ["H", "2i", 0.3715, 0.8573, 0.816], ["H", "2i", 0.38, 0.0717, 0.3834], ["H", "2i", 0.3892, 0.4099, 0.8473], ["H", "2i", 0.442, 0.8259, 0.3], ["H", "2i", 0.4538, 0.8184, 0.9426], ["Ni", "1a", 0, 0, 0], ["C", "2i", 0.146, 0.4986, 0.2142], ["C", "2i", 0.2116, 0.3685, 0.2], ["C", "2i", 0.2269, 0.0638, 0.1399], ["C", "2i", 0.271, 0.7511, 0.5309], ["C", "2i", 0.297, 0.5823, 0.1958], ["C", "2i", 0.3356, 0.0168, 0.3391], ["C", "2i", 0.3519, 0.308, 0.5271], ["C", "2i", 0.4249, 0.3204, 0.1684], ["C", "2i", 0.427, 0.594, 0.8515], ["C", "2i", 0.4831, 0.8792, 0.3473], ["C", "2i", 0.49, 0.4653, 0.8361], ["C", "2i", 0.497, 0.8211, 0.8517], ["S", "2i", 0.0445, 0.9524, 0.1971], ["S", "2i", 0.2284, 0.1363, 0.9822]]}}, "measured": ["Measured at an unlisted temperature: a = 6.545 Å, b = 10.393 Å, c = 11.114 Å, α = 75.24°, β = 74.79° and γ = 78.01° (Singh et al., CrystEngComm, 2013; COD 7214597). The relaxed volume is 7.2% smaller. In the measured cell, the relaxed fractional coordinates put every atom but H within 0.27 Å of its measured place, and every H within 0.41 Å. A measured place of H is often rough, above all where it was found with X-rays, which hardly see H and put it too near the atom that it is bonded to. One C atom's nearest N in the measured crystal lies at 1.28 Å, and in the relaxed one those two lie 1.32 Å apart. Either the calculation or the measurement may be at fault, since published coordinates are often much less sure than the cell."], "notes_on_the_results": {"notes": ["DFT reaches this structure both by itself and after a learned potential has taken the relaxation's first steps. No distortion of lower symmetry was looked for, except any that an order of spins or orbitals brings, so the crystal may be unstable against one.", "Its volume ends 7% smaller and its cell's c ends 6% shorter than in the measured structure from which it began. The calculation leaves out thermal and zero-point expansion.", "The strongest bonds, judged by their lengths, form separate NiC₂₄N₄H₃₄S₄ groups, and the shortest contact between those is H–H at 2.34 Å. Between atoms other than H it is C–C at 3.37 Å.", "The formation energy is relative to N₂ molecules, H₂ molecules, ferromagnetic fcc Ni, graphite and orthorhombic S₈.", "No moments survive from a start with parallel spins.", "The band gap is indirect, from the zone-boundary point k = (0.5, 0.5, 0.5) to the zone-boundary point k = (0, 0, 0.5). The least direct gap lies at the zone-boundary point k = (0.5, 0.5, 0.5). Here k is in the reciprocal axes of the conventional cell.", "In our tests on crystals of molecules, so narrow a gap in r²SCAN+rVV10 was typically 40 to 50% narrower than HSE06's."]}, "run_times": {"relaxation_and_ground_state": ["The learned potential PET-OMat, first guess at the structure, which DFT may not use (67 atoms): 55 s on 4 vCPUs (AMD EPYC).", "r²SCAN+rVV10 single point, 2 runs (67 atoms, 18 k-points, spin-polarised): 12 to 14 s each on 16 vCPUs (AMD EPYC).", "r²SCAN+rVV10 relaxation, 5 runs (67 atoms): from 8 s (12 k-points, 2 steps) to 45 s (18 k-points, 14 steps) on 16 vCPUs (AMD EPYC), summing to 1.9 min.", "r²SCAN+rVV10 single point with band energies, 2 runs (67 atoms, 18 k-points): 16 s (bands at 47 k-points) and 26 s (bands at 76 k-points) on 16 vCPUs (AMD EPYC).", "Together these used 52 vCPU-minutes."]}}